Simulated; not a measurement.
{"molecule": "Se(tBu)2", "what": "The cross section and rate for the ionisation of bis(tert-butyl)selenium by electrons, with its polarisability, in the gas", "formula": "C8H18Se", "ligands": {"tBu": "tert-butyl"}, "about": "Each species is calculated as one molecule in vacuum, in its lowest form found. Molecules are chosen to fill series, and some have never been made.", "series": ["The ions of M(tBu)2, in the gas", "The ions of Se(tBu)X, in the gas", "The ions of SeX2, in the gas", "The ions of SeH₂₋ₙ(tBu)ₙ, in the gas", "The ions of SeMe₂₋ₙ(tBu)ₙ, in the gas", "The ions of Se(tBu)₂₋ₙClₙ, in the gas"], "method": {"structure": "The lowest form found of the neutral, a singlet, from starts that the learned potential OrbMol-v2 proposed. It was relaxed in ωB97X-D3(BJ), in PySCF.", "cross_section": "The binary-encounter-Bethe (BEB) model of Kim and Rudd (Phys. Rev. A 50, 3954), a formula with no fitted constant, on the binding and kinetic energies of Hartree–Fock orbitals from PySCF 2.15.1. Those are in def2-TZVP. The level with the largest share (95%) of the orbital that ωB97X-D3(BJ)'s ion lacks is moved to ωB97M-V's vertical ionisation energy, as is any that lies above that, and the others keep Hartree–Fock's energies, which are often too deep. The rates depend strongly on those levels, so they're rougher than the peak. It's the total over all the ions that a collision gives, but leaves out excitation followed by autoionisation. Orbitals of like energies are listed together. Atoms beyond Ne have that basis uncontracted, and SBKJC core potentials, after Huo and Kim (Chem. Phys. Lett. 319, 576). Ionisation from those cores is left out.", "on_G₀W₀'s_levels": "The same sum, on ωB97X-D3(BJ)'s orbitals in that basis, with their binding energies from PySCF's G₀W₀ (density-fitted, by analytic continuation), and with no level moved. Each estimates a band of the photoelectron spectrum, without spin–orbit coupling, though beyond about 20 eV a real band often breaks up into satellites. Levels that DFT puts deeper than 40 eV only keep DFT's energies, and are marked so. A level's make-up is Löwdin's, in the free atoms' orbitals.", "dipole_and_polarisability": "ωB97M-V without its VV10 term, in PySCF, with all electrons in x2c-TZVPPall and diffuse functions. The polarisability is the electronic part alone, from the dipole in small static fields."}, "checks_against_measurements": ["On 13 measured peak cross sections of main-group molecules (etchants, CO2 and halides of Si, Ga, Ge and Sn), BEB on Hartree–Fock's levels is off by a mean of 1.54 Å² (20.6%), and it misses the limits that were set beforehand (20% in values, 50% in their differences, and 85% of those with the right sign). Its mean signed error is -9.8%, and its largest is 3.71 Å². Its differences between related molecules are 38% off, and 10 of the 11 that are clearly not zero have the right sign. On those 13, BEB on G₀W₀'s levels is off by 22.7%, and misses the limits too. On 7 more (alcohols, oxides of nitrogen and C2H2), which are too few to judge, the two are off by 12.5% and 20.6%, or 16.1% and 19.5% with a rough value for SiMe4.", "The rates, and the cross sections away from the peak, aren't checked.", "On 240 measured photoelectron bands up to 20 eV, of 50 small closed-shell molecules with no metal (matched in order), G₀W₀ is off by a mean of 0.24 eV (1.6%) and at most 1.0 eV, which passes the limit of 3% that was set beforehand. On 58 measured first bands of closed shells, many with heavy atoms, G₀W₀ is off by a mean of 0.15 eV (1.3%) and at most 0.5 eV, which passes the limit of 3% that was set beforehand. Radicals' aren't checked.", "On 16 measured polarisabilities (of hydrides, halides, three metallocenes and OsO4), ωB97M-V is off by a mean of 0.31 Å³ (3.6%), which passes the limit of 6% that was set beforehand, as do its trends. It had no case like this one, so this counts as unchecked."], "vertical_ionisation_energy_eV": {"ωB97M-V": 7.77, "PBE0-D3(BJ)": 7.65, "r²SCAN-D4": 7.65, "B2GP-PLYP-D3(BJ)": 7.75, "CCSD(T)": 7.87}, "Hartree–Fock_orbitals_[binding_eV,kinetic_eV,electrons]": [[8.3, 18.7, 2, "moved to the ionisation energy"], [10.2, 23.9, 2], [11.0, 30.5, 2], [12.8, 34.1, 4], [13.1, 33.1, 4], [14.0, 28.6, 4], [14.6, 27.6, 4], [14.9, 26.4, 4], [16.0, 25.7, 4], [16.4, 25.8, 4], [16.9, 24.1, 4], [19.4, 32.1, 2], [20.4, 34.3, 2], [24.3, 19.6, 2], [25.4, 34.6, 8], [29.6, 34.9, 2], [30.2, 31.2, 2], [305.6, 435.9, 16]], "BEB_cross_section_Å²": {"8 eV": 0.0728, "10 eV": 0.745, "12 eV": 1.71, "15 eV": 3.87, "20 eV": 9.45, "30 eV": 17.7, "50 eV": 24.4, "70 eV": 25.6, "100 eV": 24.7, "200 eV": 19.2, "500 eV": 11.1, "1000 eV": 6.69}, "its_peak": {"eV": 71, "Å²": 25.6}, "BEB_rate_coefficient_for_Maxwellian_electrons_m³_per_s": {"kT = 2 eV": {"value": 1e-15, "with_the_methods'_highest_and_lowest_ionisation_energies": [9.5e-16, 1.1e-15]}, "kT = 3 eV": {"value": 6.3e-15, "with_the_methods'_highest_and_lowest_ionisation_energies": [6.2e-15, 6.6e-15]}, "kT = 5 eV": {"value": 3.6e-14, "with_the_methods'_highest_and_lowest_ionisation_energies": [3.6e-14, 3.7e-14]}, "kT = 10 eV": {"value": 1.8e-13, "with_the_methods'_highest_and_lowest_ionisation_energies": [1.8e-13, 1.8e-13]}}, "on_G₀W₀'s_levels": {"G₀W₀_levels_[binding_eV,kinetic_eV,electrons,make-up]": [[7.9, 19.4, 2, "92% Se 4p"], [9.8, 25.1, 2, "55% Se 4p, 29% C 2p"], [10.4, 31.6, 2, "52% C 2p, 25% Se 4p"], [12.0, 34.3, 6, "72% C 2p, 25% H 1s"], [12.2, 33.4, 2, "72% C 2p, 24% H 1s"], [13.2, 29.3, 4, "57% C 2p, 41% H 1s"], [13.6, 28.2, 4, "62% C 2p, 36% H 1s"], [13.9, 26.8, 4, "60% C 2p, 36% H 1s"], [14.8, 26.3, 4, "62% C 2p, 28% H 1s"], [15.2, 26.2, 4, "67% C 2p, 26% H 1s"], [15.6, 24.6, 4, "64% C 2p, 26% H 1s"], [17.5, 33.4, 2, "43% C 2p, 25% H 1s"], [18.3, 34.8, 2, "37% C 2p, 30% C 2s"], [21.3, 21.7, 2, "42% Se 4s, 28% C 2p"], [22.3, 35.1, 8, "46% C 2s, 32% H 1s"], [25.4, 35.6, 2, "65% C 2s"], [25.9, 30.8, 2, "60% C 2s"], [279.7, 435.5, 16, "99% C 1s", "DFT's"]], "BEB_cross_section_Å²": {"8 eV": 0.0275, "10 eV": 0.691, "12 eV": 1.79, "15 eV": 4.81, "20 eV": 11.4, "30 eV": 20.7, "50 eV": 27.6, "70 eV": 28.7, "100 eV": 27.4, "200 eV": 21.2, "500 eV": 12.2, "1000 eV": 7.31}, "its_peak": {"eV": 68, "Å²": 28.7}, "BEB_rate_coefficient_for_Maxwellian_electrons_m³_per_s": {"kT = 2 eV": 1.1e-15, "kT = 3 eV": 7.3e-15, "kT = 5 eV": 4.3e-14, "kT = 10 eV": 2.1e-13}, "agreement": "Its first level, at 7.91 eV, is 2% above ωB97M-V's vertical ionisation energy. Its peak is 12% above that on Hartree–Fock's levels, and its rate at kT = 3 eV is 15% above theirs."}, "in_ωB97M-V": {"dipole_moment_D": 1.42, "mean_polarisability_Å³": 19.5}, "atoms_in_ωB97X-D3(BJ)_Å": "Se 0.000 0.000 0.000; C -2.482 -0.092 1.503; C -1.414 0.903 1.042; C -2.024 1.862 0.010; C -0.862 1.703 2.221; H -2.086 -0.814 2.229; H -2.887 -0.655 0.650; H -3.314 0.451 1.986; H -2.378 1.318 -0.881; H -1.292 2.616 -0.316; H -2.889 2.383 0.454; H -0.070 2.395 1.899; H -0.457 1.050 3.007; H -1.676 2.297 2.674; C 1.999 -1.864 0.301; C 1.224 -0.930 1.240; C 0.487 -1.757 2.292; C 2.198 0.052 1.896; H 2.495 -1.300 -0.505; H 2.779 -2.397 0.869; H 1.333 -2.609 -0.160; H 1.215 -2.362 2.859; H -0.045 -1.123 3.016; H -0.240 -2.440 1.827; H 2.737 0.636 1.135; H 1.686 0.757 2.564; H 2.941 -0.503 2.496", "run_times": ["ωB97X-D3(BJ) relaxations of a neutral species, with its vibrations, and its single points in four functionals and with spin–orbit coupling, and its ions at that structure, its Hartree–Fock orbitals and its dipole in small fields, in PySCF (27 atoms): 1,465 s on 8 vCPUs (Intel Xeon).", "ωB97X-D3(BJ) single points of a neutral and its cation, with the neutral's Hartree–Fock orbitals and G0W0 levels, in PySCF (27 atoms): 503 s on 8 vCPUs (Intel Xeon)."]}